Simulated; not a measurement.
{"film": "amorphous In–Zn oxide (In:Zn = 1:3)", "defect": "one added H", "method": "Plane-wave PAW DFT in VASP 6.6.1, with the potentials In_d, Ga_d_GW, Zn, O and H, at 450 eV, in a periodic amorphous cell of about 72 metal atoms, made self-consistent at the one k-point (¼, ¼, ¼). Each run begins with a rough one in PBEsol, which in a charged cell gives a BRMIX warning, as it starts from neutral atoms. Every run is a single point at a structure that r²SCAN relaxed in our DFT code, in a cell that a learned potential had quenched. A defect's structure is a minimum from a search about one site. It needn't be the lowest there, nor its charge the stable one. The cell has one defect for about 100 O, and a uniform background cancels any charge. Its O are matched to the perfect film's by the least movement, which also names any vacant site, and a distance from the defect is from the nearest of that site and its H. The O K edge is the absorption of X-rays by one O's 1s electron, in the dipole approximation, as the mean of three polarisations. The cell is made self-consistent, without spin, with a whole 1s electron or half of one taken from that O and from the cell, in the meta-GGA r²SCAN or LAK. With that density held, the empty levels are found at four special k-points. A line's energy is its level, plus the cost in total energy of the whole hole in the same functional, plus one constant for each method, which puts crystalline ZnO's highest peak at 537.6 eV, the median of seven published spectra, which span 1.1 eV. Lines are Gaussians, 1 eV wide at half height, and there are no vibrations or excitations of a second electron. Everything is for 528 to 548 eV. The edge is where the cross-section first reaches 0.25 Mb, the mean energy is weighted by it, and a peak is a maximum that stands out by 3% of the highest. An initial-state shift is the depth of r²SCAN's 1s level with no hole, less the mean in the perfect cell. For that, the levels of the half of the atoms that lie furthest from the defect are aligned with the perfect cell's. The O is the hydroxyl's, or at a vacancy the one within 4 Å whose level the vacancy changes most, up or down. It's compared with the O at the same site of the perfect film. A film's spectrum would be the mean over all its O. The initial-state shifts aren't corrected for the charged defect's periodic images or background. In, Ga and Zn count as bonded to O within 2.65, 2.35 and 2.5 Å, and to H within 2.45, 2.2 and 2.25, and H to O within 1.3.", "film's_making": "The film is modelled by 7 cubic, periodic and stoichiometric cells of 153 atoms, with no surface and no hydrogen of their own. A learned potential cooled each from a melt, at 30 K/ps from 1,900 to 700 K, at no pressure. Most compositions were cooled more slowly, but those like this one then tend to crystallise. 3 more of this film's cells were dropped for beginning to crystallise. r²SCAN relaxed the cells to zero pressure, though a cube keeps a shear stress of about 1 GPa, and aged them: it put a vacancy (neutral, and +2) or a proton at each O, or a hydride beside each metal atom, relaxed, undid that and relaxed again, and kept any form that was over 0.04 eV lower with no O–O or metal–metal bond. A wider search can still find lower ones. A sputtered or ALD film isn't made so, and its structure may differ.", "known_errors": "At three sites in r²SCAN with a whole hole, a 3×3×3 mesh in place of the four k-points changed the cross-section by 1% on average, and moved the edge and peaks by at most 0.1 eV, though a faint peak can come or go. No larger cell was tried, and no second code has repeated a spectrum.", "lab_check": "Six measured peaks of crystalline β-Ga₂O₃, In₂O₃ and Mg(OH)₂ were compared with our nearest ones. On the scale that we had fixed beforehand, from the highest peaks of ZnO and MgO, r²SCAN's with a whole hole were 1.0 eV off on average, or 30% of the peaks' spacing, which misses our bar of 15%. That matched different peaks of MgO, so after seeing the spectra we set the scale here on ZnO alone. On it the miss is 0.5 eV (15%) with a whole hole in either functional, which is no fresh test. Half a hole does as well on the oxides, but gives no separate first peak in the hydroxide. The heights weren't checked, and we found no measured spectrum of a film like these or of a defect.", "series": "O K edges: added H atoms in amorphous In–Zn oxide (In:Zn = 1:3)", "cell": {"name": "cell 6, site 133", "atoms_with_no_defect": "In18 Zn54 O81", "side_Å": 12.46, "film's_density_g/cm³": 6.03}, "charge": "+1", "hydrogen_is": "a hydroxyl", "atoms_within_4_Å_of_the_defect_or_described_below,_by_their_numbers_in_this_cell,_xyz_in_Å": "H 153: 0.00 0.00 0.00; O 87: 0.88 -0.38 0.30; O 133: -1.26 1.07 -0.20; Zn 29: 1.73 1.46 0.52; Zn 35: 0.31 -1.01 2.17; In 0: 1.22 -2.40 -0.53; O 121: -0.80 -2.43 -1.12; Zn 57: -1.34 1.33 -2.14; O 130: -0.92 0.28 2.78; O 105: 2.07 1.62 -1.50; O 88: -0.25 0.02 -3.14; Zn 58: -1.67 -2.70 0.63; In 16: -1.26 2.85 0.93; O 99: 0.07 -2.89 1.52; In 3: -3.24 0.52 0.19; O 144: 0.76 3.21 0.36; O 125: -2.84 -1.32 1.29; O 120: 2.16 1.43 2.37; Zn 31: -1.08 -1.72 -2.89; In 12: 1.88 0.18 -3.04; O 93: 2.30 -1.82 -2.55; Zn 40: 1.11 3.35 -1.67; O 142: 2.70 -2.74 0.94; O 103: -0.64 3.14 -2.39", "about_this_form": ["The film doesn't go back once this defect is undone, so its changes include a lasting rearrangement."], "O": "atom 87", "is": "a hydroxyl's O", "neighbours_(and_how_many_O_each_metal_has)": "Zn at 2.04 Å (4 O), Zn at 2.05 Å (4 O), In at 2.21 Å (6 O); H at 1.005 Å", "from_the_defect_Å": 1.01, "in_the_perfect_film": "Zn at 1.96 Å (4 O), Zn at 2.05 Å (4 O), Zn at 2.09 Å (4 O), In at 2.16 Å (6 O)", "moved_from_there_Å": 0.92, "initial-state_shift_in_r²SCAN_eV": 0.63, "of_which_the_change_from_the_perfect_film_eV": 0.57, "absorption_in_the_perfect_film": {"cross-section_in_Mb_at_every_0.5_eV_from_528_eV": {"r²SCAN, whole hole": "0.00 0.00 0.00 0.00 0.00 0.02 0.06 0.16 0.32 0.53 0.77 0.98 1.11 1.14 1.14 0.99 0.71 0.61 0.55 0.48 0.49 0.55 0.57 0.52 0.46 0.46 0.47 0.46 0.48 0.52 0.51 0.48 0.45 0.42 0.40 0.38 0.34 0.32 0.32 0.31 0.30", "r²SCAN, half a hole": "0.00 0.00 0.00 0.01 0.02 0.06 0.13 0.23 0.36 0.51 0.72 0.91 1.03 1.20 1.38 1.21 0.97 0.84 0.68 0.60 0.65 0.71 0.67 0.59 0.56 0.58 0.56 0.56 0.60 0.64 0.64 0.58 0.52 0.50 0.48 0.44 0.41 0.39 0.37 0.34 0.34", "LAK, whole hole": "0.00 0.00 0.00 0.00 0.01 0.03 0.08 0.18 0.35 0.55 0.79 0.99 1.13 1.12 1.08 0.91 0.66 0.57 0.50 0.44 0.46 0.53 0.55 0.51 0.45 0.46 0.47 0.46 0.47 0.49 0.49 0.46 0.43 0.40 0.39 0.38 0.34 0.32 0.31 0.30 0.30"}, "peaks_in_eV_(and_Mb)": {"r²SCAN, whole hole": "534.9 (1.14), 538.9 (0.57), 542.7 (0.52)", "r²SCAN, half a hole": "535.0 (1.38), 538.6 (0.71), 542.7 (0.64)", "LAK, whole hole": "534.2 (1.14), 538.9 (0.55), 542.6 (0.49)"}, "edge_eV": {"r²SCAN, whole hole": 531.81, "r²SCAN, half a hole": 531.58, "LAK, whole hole": 531.72}, "mean_energy_eV": {"r²SCAN, whole hole": 538.43, "r²SCAN, half a hole": 538.57, "LAK, whole hole": 538.37}}, "absorption_with_the_defect": {"cross-section_in_Mb_at_every_0.5_eV_from_528_eV": {"r²SCAN, whole hole": "0.00 0.00 0.00 0.00 0.00 0.00 0.00 0.01 0.02 0.07 0.15 0.27 0.40 0.54 0.65 0.70 0.72 0.88 1.08 1.20 1.19 1.08 1.01 1.05 1.10 1.06 0.91 0.68 0.55 0.47 0.42 0.42 0.44 0.40 0.38 0.37 0.36 0.37 0.41 0.41 0.34", "r²SCAN, half a hole": "0.00 0.00 0.00 0.00 0.00 0.00 0.01 0.02 0.06 0.11 0.19 0.28 0.39 0.52 0.59 0.56 0.60 0.70 0.83 0.97 1.04 1.00 0.91 0.94 1.04 1.28 1.47 1.31 0.97 0.73 0.65 0.67 0.60 0.53 0.49 0.47 0.47 0.51 0.53 0.47 0.40", "LAK, whole hole": "0.00 0.00 0.00 0.00 0.00 0.00 0.00 0.01 0.02 0.06 0.15 0.26 0.39 0.52 0.64 0.72 0.74 0.89 1.09 1.19 1.17 1.07 0.99 0.99 1.02 1.00 0.89 0.69 0.55 0.47 0.42 0.41 0.44 0.41 0.38 0.38 0.36 0.37 0.40 0.40 0.34"}, "peaks_in_eV_(and_Mb)": {"r²SCAN, whole hole": "537.7 (1.21), 540.0 (1.10), 547.2 (0.42)", "r²SCAN, half a hole": "538.1 (1.04), 541.0 (1.47), 546.9 (0.54)", "LAK, whole hole": "537.6 (1.20), 540.1 (1.02), 547.3 (0.41)"}, "edge_eV": {"r²SCAN, whole hole": 533.42, "r²SCAN, half a hole": 533.36, "LAK, whole hole": 533.44}, "mean_energy_eV": {"r²SCAN, whole hole": 539.7, "r²SCAN, half a hole": 540.32, "LAK, whole hole": 539.69}}, "change_from_the_perfect_film_eV": {"edge": {"r²SCAN, whole hole": 1.61, "r²SCAN, half a hole": 1.77, "LAK, whole hole": 1.72}, "mean energy": {"r²SCAN, whole hole": 1.27, "r²SCAN, half a hole": 1.75, "LAK, whole hole": 1.32}}, "run_times": ["r²SCAN ground state, with core levels and field gradients, in VASP, 2 runs (153 to 154 atoms): 481 to 536 s each on 16 vCPUs (AMD EPYC, Intel Xeon).", "r²SCAN single point with a core hole, and its absorption at that density, in VASP, 2 runs (153 to 154 atoms): 1,000 to 1,625 s each on 16 vCPUs (AMD EPYC).", "r²SCAN single point with half a core hole, and its absorption at that density, in VASP, 2 runs (153 to 154 atoms): 1,880 to 2,273 s each on 16 vCPUs (AMD EPYC).", "LAK single point with a core hole, and its absorption at that density, in VASP, 2 runs (153 to 154 atoms): 1,379 to 1,935 s each on 16 vCPUs (AMD EPYC, Intel Xeon).", "LAK ground state, with core levels and field gradients, in VASP, 2 runs (153 to 154 atoms): 636 to 790 s each on 16 vCPUs (AMD EPYC, Intel Xeon)."]}